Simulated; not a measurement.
{"formula": "Cu2RuO5", "space_group": "P4mm", "property": "magnetic ground state among collinear orders", "method": {"name": "r²SCAN+rVV10", "program": "dft", "known_error": "On insulators without a U in our tests, it told rightly whether a magnet has a net moment or is an antiferromagnet in 124 of 135, missed measured ordered moments by 0.4 μB on average, and gave an order to 9 of 22 that really have none. Its competing phases and elements may have used one too. Put on one zero, their energies agreed within 0.13 meV per atom in nine of ten, but about one magnetic run in fifty ended in another state."}, "notes": ["The moments are spins alone, and a site's is that within a sphere whose radius is about 0.4 of its atom's shortest bond.", "r²SCAN binds monovalent Cu in oxides too weakly against divalent Cu and the metal, by about 0.1 eV for each Cu atom in our test against measurement. So it makes Cu₂O unstable against CuO and Cu, though the real one is stable.", "Without a U, the gap in r²SCAN+rVV10 of a compound with moments on an open d shell can be several times too narrow."], "caution": "Some of these results are doubtful; see the notes after them.", "values": {"magnetic_order": "antiferromagnetic", "kind_of_order_is_decided_in_this_method": true, "net_moment_μB_per_formula_unit": 0.0, "site_moments_μB": {"Cu": [0.55, -0.55]}, "list_of_orders": [{"order": "spins opposed in all of the Cu–Cu pairs at 3.80 Å and all at 4.87 Å", "energy_meV_per_magnetic_atom": -105}, {"order": "the ground state's order (spins opposed in all of the Cu–Cu pairs at 3.80 Å and none at 4.87 Å)", "energy_meV_per_magnetic_atom": -105}, {"order": "spins opposed in half of the Cu–Cu pairs at 3.80 Å and all at 4.87 Å", "energy_meV_per_magnetic_atom": -13.8}, {"order": "spins opposed in half of the Cu–Cu pairs at 3.80 Å and none at 4.87 Å", "energy_meV_per_magnetic_atom": -13.7}, {"order": "parallel spins (0.4 μB on Cu)", "energy_meV_per_magnetic_atom": 0}]}, "structure": {"cell": {"a": 5.375, "c": 4.867}, "sites": [["Cu", "2c", 0.5, 0, 0], ["Ru", "1a", 0, 0, 0.1896], ["O", "1a", 0, 0, 0.5296], ["O", "4d", 0.2285, 0.2285, 0.0364]], "relaxed_in": "r²SCAN+rVV10", "starting_structure": "a calculated one from the Alexandria database"}, "ground_state": {"method": "r²SCAN+rVV10", "program": "dft", "energy_above_hull_meV_per_atom": 179}, "notes_on_the_results": {"notes": ["By their coarse meshes of k-points, the list's energies can be several meV off.", "The crystal's relaxation began in space group Cm with 8 atoms in the primitive cell, and ended within 0.03 Å of the higher symmetry of space group P4mm.", "Spins are opposed in all of the Cu–Cu pairs at 3.80 Å and in none at 4.87 Å. The spins form alternating (100) layers, 2.7 Å apart. The pairs that O bridges at over 140° are Cu–O–Cu at 3.80 Å (166°), all opposed.", "This is the lowest state found from 18 collinear starts. The list's distances and energies, per Cu, are from rougher runs with fewer k-points, on the structure relaxed from parallel spins. With the two compared states relaxed and with the full k-points, this state lies 108 meV per Cu below the state without moments. The list leaves out further states, from +17.5 up. In the list, the state at 0 is a metal."]}}